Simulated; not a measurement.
{"material": "amorphous SiO₂/largely crystalline HfO₂ with an oxide layer of Bi, at 3.6×10¹⁴ cations/cm²", "family": "thinner and thicker dipole layers between amorphous silica and largely crystalline hafnia", "design": {"dopant": "Bi", "codopant": null, "share": 50, "cations": 4}, "added_cations_1e14_per_cm2": {"Bi": 3.63}, "method": "Learned potentials made this structure. NEP89 quenched the two films, and PET-MAD relaxed them, and then, with every mass set to 25 u, melted the middle of the stack at 5000 K, held it at 3200 K for 4.5 ps, cooled it to 1400 K in 9 ps and then to 100 K, and relaxed it. r²SCAN at 500 eV (PAW, Γ point, dipole correction) then relaxed it for up to 12 steps, towards 0.12 eV/Å. Atoms tagged 0 stayed where the potentials put them, and those tagged 2 moved as one body. The undoped stacks' and crystalline oxides' values were calculated beforehand in the DFT code, with the same PAW files. A threshold shift is the vacuum step of a blank, which is the same stack with a layer of HfO₂, less this stack's. The blank's layer has as many cations as this one. What HSE06 adds to the blank is taken from a blank with eight. No cell was tested for whether bonds still join the silica to the hafnia.", "check_against_measurements": "At this dose the method failed its check. With La, Al and Y, mean shifts from the blank were 0.165 V off, where predicting no shift gives 0.166, though the three came out in the measured order. From the stack with no layer, which wasn't the check's zero, they were 0.05 V off. The measured values were interpolated or scaled from other doses, and the other elements and quantities are unchecked at this one. No measured shift was compared for Bi.", "limits": "There is no silicon channel, gate metal or fixed charge, and the layer was put at the interface by hand. The potentials have no explicit long-range electrostatics. PET-MAD's energies favour large dipoles more than r²SCAN's do, so it probably exaggerates differences between layers. The slab's free faces can set its gap. The melt's height is fixed by an assumed volume for each oxide, which the added thickness mostly repeats.", "note": "This is one small glass. Its step scatters from glass to glass by 0.6 to 1.2 V, depending on the layer, so only the mean of many is a prediction. A state's shares are as the DFT code divides it among the atoms, and another division would give other shares.", "zero_of_the_shifts": "The blank only adds HfO₂ to HfO₂, which should shift nothing, yet its vacuum step lies 0.21 ± 0.05 V from that of the stack with no layer, for an unknown cause. So the zero of these shifts is unsure by about that much, and those from the blank were mostly more negative than the measured ones.", "threshold_shift_of_all_cells_V": {"mean": -0.483, "standard_error": 0.069, "cells": 128, "mean_from_the_stack_with_no_layer": -0.269}, "r2SCAN": {"vacuum_step_hafnia_less_silica_eV": -1.537, "slab_gap_eV": 3.074, "highest_filled_state_shares": {"Si": 0.01, "O": 0.96, "Hf": 0.03, "Bi": 0.0}, "lowest_empty_state_shares": {"Si": 0.01, "O": 0.41, "Hf": 0.04, "Bi": 0.54}, "threshold_shift_V": 0.47, "largest_force_left_eV_per_angstrom": 0.112, "dopants": {"Bi": {"effective_coordination_number": 2.95, "oxygen_bond_angstrom": 2.109, "share_of_its_oxygens_on_Si": 0.42, "share_of_its_oxygens_on_Hf": 0.58}}, "Si_O_Si_bridges": 44, "oxygens_on_one_Si": 8, "O_O_bonds": 0}, "structure_from_the_learned_potentials": {"cell_angstrom": [10.5, 10.5, 28.0], "elements": "Si Si Si O O Si O Si O O O O O Si O Si O Si O O O Si O O Si O O O O O Si Si Si O Si Si O Si O O O O Si O Si O O O O O Si Si O O O Si Si O O O Si O O Si O O O O O O O O Hf O O O Hf O O O O O O O O O O O Hf Hf O O O O Hf O Hf Hf Hf Hf Hf O O O O Hf O Hf O Hf Hf O O O O Hf O O Hf O Hf Hf Hf O O Hf Hf O Hf Hf O O O O Hf O O O O O O O O O O Bi Bi O Bi O O O Bi O", "tags": "1000001001111010101000100000111111001100000110100011111111101111011010001222122122122221111112211121212112121222112111222112211122122121112212211111111111", "positions_angstrom": [[4.518, 6.028, 11.799], [4.351, 6.326, 8.746], [2.448, 8.462, 7.897], [2.838, 4.144, 6.057], [7.627, 9.33, 5.199], [5.653, 1.527, 7.646], [5.264, 0.656, 8.919], [7.677, 0.293, 5.893], [6.146, 0.677, 6.327], [2.591, 5.066, 15.893], [8.794, 7.074, 12.487], [3.956, 6.288, 10.296], [4.789, 7.481, 12.476], [7.079, 5.138, 5.999], [7.431, 3.385, 10.765], [1.261, 4.443, 6.306], [2.183, 3.856, 10.24], [0.442, 7.311, 6.247], [4.616, 9.083, 10.441], [1.574, 8.473, 6.513], [0.241, 3.421, 5.505], [9.214, 2.897, 5.822], [6.34, 3.055, 13.182], [8.537, 1.519, 5.162], [8.112, 7.9, 5.829], [5.745, 7.101, 8.587], [7.882, 7.853, 7.45], [10.353, 6.924, 7.698], [10.017, 3.728, 10.082], [5.977, 5.314, 11.825], [0.19, 7.361, 9.25], [6.16, 3.671, 11.729], [8.31, 7.498, 11.027], [0.669, 6.015, 9.998], [7.291, 6.694, 8.439], [4.309, 4.074, 6.735], [5.514, 10.033, 12.743], [6.559, 10.317, 13.978], [3.362, 9.729, 8.245], [4.557, 2.524, 7.047], [8.149, 4.062, 5.437], [8.451, 0.153, 7.311], [8.473, 1.536, 8.179], [9.605, 8.164, 10.21], [4.091, 10.306, 9.554], [7.405, 5.312, 7.591], [1.413, 8.415, 9.159], [3.285, 7.091, 7.811], [7.002, 2.208, 8.249], [9.685, 7.836, 5.395], [5.497, 8.771, 11.746], [8.916, 2.725, 10.703], [7.93, 6.402, 9.883], [3.398, 4.976, 12.388], [9.325, 2.36, 12.204], [9.018, 1.597, 13.598], [2.221, 0.929, 11.713], [8.907, 1.407, 9.728], [0.73, 0.798, 11.068], [4.376, 4.826, 8.17], [3.218, 3.61, 11.47], [7.02, 8.472, 11.227], [2.573, 2.394, 12.369], [0.841, 4.46, 9.542], [0.984, 4.418, 7.926], [3.236, 0.779, 10.479], [2.196, 10.183, 12.79], [9.368, 2.627, 7.419], [5.21, 9.903, 17.285], [7.318, 6.586, 5.264], [1.026, 5.926, 5.669], [5.529, 4.662, 5.809], [1.213, 9.977, 18.706], [3.861, 6.365, 21.015], [6.348, 1.119, 22.774], [3.861, 9.865, 21.017], [6.702, 2.844, 18.681], [6.391, 6.366, 20.817], [1.144, 6.361, 20.838], [5.306, 4.606, 18.964], [6.348, 4.617, 22.772], [3.549, 1.111, 22.835], [5.21, 1.152, 19.222], [8.788, 8.113, 22.838], [1.103, 4.612, 22.794], [6.348, 8.122, 22.767], [9.118, 2.858, 21.023], [6.006, 0.926, 15.008], [6.624, 9.972, 18.772], [4.043, 8.219, 17.325], [5.302, 8.067, 19.191], [0.028, 4.527, 19.253], [5.031, 6.457, 17.198], [6.39, 9.872, 20.813], [2.4, 6.362, 22.418], [7.983, 6.235, 17.134], [1.423, 6.244, 18.803], [9.145, 4.614, 17.652], [10.236, 1.11, 21.318], [6.583, 2.865, 15.2], [7.641, 9.863, 22.402], [0.005, 8.137, 19.199], [1.145, 9.863, 20.837], [5.294, 2.617, 17.127], [2.551, 4.609, 18.609], [2.4, 2.861, 22.418], [9.43, 7.885, 15.305], [10.233, 4.61, 21.32], [5.395, 4.445, 15.381], [7.641, 6.363, 22.405], [2.4, 9.862, 22.418], [9.117, 9.861, 21.021], [0.074, 6.22, 17.321], [3.03, 7.883, 15.658], [6.393, 2.861, 20.815], [1.358, 2.841, 18.687], [6.826, 8.872, 14.668], [7.687, 1.085, 18.585], [7.641, 2.86, 22.404], [3.548, 8.112, 22.834], [4.979, 4.615, 21.298], [4.218, 4.533, 16.941], [6.518, 6.334, 18.664], [1.145, 2.857, 20.836], [3.864, 2.864, 21.019], [9.405, 7.895, 17.34], [3.994, 1.085, 17.574], [0.205, 3.332, 17.014], [4.978, 8.116, 21.296], [4.98, 1.115, 21.298], [0.157, 9.49, 17.026], [1.104, 8.114, 22.795], [8.787, 4.61, 22.836], [7.707, 3.39, 16.947], [10.234, 8.113, 21.32], [7.833, 4.613, 19.163], [0.099, 1.121, 19.138], [7.761, 8.378, 18.397], [1.104, 1.114, 22.795], [8.79, 1.109, 22.836], [8.572, 2.636, 14.705], [9.118, 6.362, 21.026], [3.547, 4.614, 22.833], [2.624, 10.132, 16.97], [4.733, 3.216, 11.011], [1.535, 9.234, 15.306], [0.076, 9.819, 12.354], [2.513, 7.957, 18.572], [7.777, 7.028, 14.408], [7.943, 0.383, 13.286], [2.58, 1.149, 18.988], [2.736, 2.573, 16.823], [1.494, 3.469, 15.316], [10.385, 0.763, 13.938]]}, "structure_after_r2SCAN": {"cell_angstrom": [10.5, 10.5, 28.0], "elements": "Si Si Si O O Si O Si O O O O O Si O Si O Si O O O Si O O Si O O O O O Si Si Si O Si Si O Si O O O O Si O Si O O O O O Si Si O O O Si Si O O O Si O O Si O O O O O O O O Hf O O O Hf O O O O O O O O O O O Hf Hf O O O O Hf O Hf Hf Hf Hf Hf O O O O Hf O Hf O Hf Hf O O O O Hf O O Hf O Hf Hf Hf O O Hf Hf O Hf Hf O O O O Hf O O O O O O O O O O Bi Bi O Bi O O O Bi O", "tags": "1000001001111010101000100000111111001100000110100011111111101111011010001222122122122221111112211121212112121222112111222112211122122121112212211111111111", "positions_angstrom": [[4.574, 5.997, 11.803], [4.351, 6.326, 8.746], [2.448, 8.462, 7.897], [2.838, 4.144, 6.057], [7.627, 9.33, 5.199], [5.653, 1.527, 7.646], [5.298, 0.618, 8.901], [7.677, 0.293, 5.893], [6.146, 0.677, 6.327], [2.764, 4.764, 15.901], [8.809, 7.044, 12.462], [4.005, 6.27, 10.307], [4.863, 7.45, 12.468], [7.079, 5.138, 5.999], [7.482, 3.37, 10.793], [1.261, 4.443, 6.306], [2.228, 3.874, 10.23], [0.442, 7.311, 6.247], [4.614, 9.09, 10.465], [1.574, 8.473, 6.513], [0.241, 3.421, 5.505], [9.214, 2.897, 5.822], [6.405, 2.937, 13.188], [8.537, 1.519, 5.162], [8.112, 7.9, 5.829], [5.745, 7.101, 8.587], [7.882, 7.853, 7.45], [10.353, 6.924, 7.698], [10.069, 3.687, 10.102], [6.018, 5.257, 11.886], [0.2, 7.351, 9.247], [6.205, 3.614, 11.762], [8.328, 7.494, 11.007], [0.664, 6.002, 10.0], [7.291, 6.694, 8.439], [4.309, 4.074, 6.735], [5.578, 9.994, 12.764], [6.648, 10.214, 13.986], [3.362, 9.729, 8.245], [4.557, 2.524, 7.047], [8.149, 4.062, 5.437], [8.451, 0.153, 7.311], [8.473, 1.536, 8.179], [9.622, 8.158, 10.205], [4.109, 10.3, 9.546], [7.405, 5.312, 7.591], [1.43, 8.394, 9.168], [3.285, 7.091, 7.811], [7.002, 2.208, 8.249], [9.685, 7.836, 5.395], [5.532, 8.757, 11.738], [8.955, 2.688, 10.708], [7.938, 6.394, 9.875], [3.432, 4.97, 12.388], [9.38, 2.279, 12.192], [9.111, 1.514, 13.583], [2.279, 0.92, 11.707], [8.922, 1.385, 9.72], [0.782, 0.72, 11.095], [4.376, 4.826, 8.17], [3.251, 3.609, 11.464], [7.047, 8.476, 11.194], [2.59, 2.4, 12.358], [0.865, 4.449, 9.542], [0.984, 4.418, 7.926], [3.275, 0.809, 10.454], [2.329, 10.188, 12.798], [9.368, 2.627, 7.419], [5.421, 9.644, 17.308], [7.318, 6.586, 5.264], [1.026, 5.926, 5.669], [5.529, 4.662, 5.809], [1.434, 9.696, 18.734], [4.098, 6.084, 21.043], [6.585, 0.838, 22.802], [4.098, 9.584, 21.045], [6.886, 2.573, 18.708], [6.628, 6.085, 20.846], [1.38, 6.08, 20.867], [5.505, 4.356, 19.015], [6.584, 4.336, 22.8], [3.786, 0.83, 22.863], [5.422, 0.894, 19.238], [9.025, 7.832, 22.866], [1.34, 4.331, 22.823], [6.585, 7.841, 22.796], [9.354, 2.577, 21.051], [6.085, 0.79, 15.05], [6.84, 9.716, 18.797], [4.248, 7.966, 17.367], [5.524, 7.811, 19.219], [0.237, 4.255, 19.277], [5.213, 6.206, 17.262], [6.627, 9.591, 20.842], [2.637, 6.081, 22.446], [8.163, 5.962, 17.183], [1.596, 5.973, 18.821], [9.319, 4.337, 17.686], [10.472, 0.829, 21.346], [6.716, 2.719, 15.21], [7.878, 9.582, 22.43], [0.208, 7.841, 19.212], [1.382, 9.582, 20.865], [5.435, 2.423, 17.159], [2.742, 4.343, 18.611], [2.636, 2.58, 22.446], [9.507, 7.672, 15.312], [10.469, 4.329, 21.348], [5.58, 4.305, 15.432], [7.878, 6.082, 22.433], [2.637, 9.582, 22.447], [9.354, 9.58, 21.049], [0.263, 5.939, 17.317], [3.233, 7.604, 15.697], [6.629, 2.58, 20.843], [1.554, 2.556, 18.702], [6.922, 8.753, 14.629], [7.889, 0.833, 18.605], [7.877, 2.578, 22.432], [3.785, 7.831, 22.862], [5.216, 4.334, 21.327], [4.388, 4.314, 16.984], [6.718, 6.066, 18.706], [1.382, 2.576, 20.864], [4.1, 2.583, 21.047], [9.591, 7.61, 17.332], [4.208, 0.83, 17.588], [0.36, 3.027, 17.05], [5.215, 7.835, 21.324], [5.217, 0.834, 21.326], [0.416, 9.164, 17.026], [1.341, 7.833, 22.823], [9.024, 4.328, 22.864], [7.862, 3.137, 16.984], [10.47, 7.832, 21.348], [8.04, 4.332, 19.214], [0.318, 0.827, 19.153], [7.978, 8.137, 18.404], [1.341, 0.833, 22.823], [9.027, 0.828, 22.865], [8.692, 2.573, 14.686], [9.355, 6.081, 21.054], [3.784, 4.333, 22.861], [2.846, 9.85, 17.014], [4.771, 3.193, 11.04], [1.786, 8.993, 15.331], [0.222, 9.729, 12.408], [2.723, 7.669, 18.602], [7.838, 6.895, 14.372], [8.028, 0.301, 13.311], [2.802, 0.874, 19.018], [2.864, 2.255, 16.836], [1.636, 3.177, 15.339], [10.477, 0.689, 13.94]]}, "run_times": ["melt and quench of 2 cells with the learned potential PET-MAD, 64 runs (154 atoms): 1,754 to 5,091 s each on 4 vCPUs (AMD EPYC, Intel Xeon).", "r²SCAN relaxation, 128 runs (154 atoms): 95 to 1,143 s each on 16 vCPUs (AMD EPYC, Intel Xeon).", "HSE06 single point, 4 runs (154 atoms): 344 to 1,081 s each on 16 vCPUs (AMD EPYC, Intel Xeon)."]}